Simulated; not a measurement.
{"formula": "Na2ClF", "space_group": "P4/nmm", "property": "refractive index and optical absorption", "method": {"name": "r²SCAN by independent particles, moved to HSE06's gap, without excitons, local fields, phonons or spin–orbit coupling", "program": "dft", "known_error": "In our tests on 54 crystals with direct gaps over 1.2 eV, it missed the refractive index measured below the gap by 3% on average, while Abbe numbers were about a quarter too high, and absorption near the edge was often only half the measured."}, "notes": ["The onsets rest on HSE06's gap, which is too narrow in such halides, and leave out excitons, which lower a real edge and so take back part of that error. In our tests on five, that gap lay from 1.5 eV under the measured edge of absorption to 0.3 above it.", "The remaining notes are on the crystal's structure and ground state.", "The gap of a halide in r²SCAN is typically 25 to 35% too narrow, by our tests."], "structure": {"origin_choice": 2, "cell": {"a": 4.159, "c": 8.354}, "sites": [["Na", "2a", 0.75, 0.25, 0], ["Na", "2c", 0.25, 0.25, 0.3475], ["Cl", "2c", 0.25, 0.25, 0.6754], ["F", "2c", 0.25, 0.25, 0.0855]], "relaxed_in": "r²SCAN", "starting_structure": "a calculated one from the Alexandria database"}, "values": {"refractive_index_at_long_wavelengths": 1.49, "electronic_permittivity": 2.21, "refractive_index_at_589_nm": 1.5, "birefringence_at_long_wavelengths": 0.006, "birefringence_at_589_nm": 0.006, "abbe_number": 51, "onset_of_direct_absorption_at_1_per_μm_eV": 6.5, "onset_above_band_gap_eV": 0.03, "onset_of_direct_absorption_at_10_per_μm_eV": 6.98, "direct_absorption_at_589_nm_per_μm": 0, "efficiency_of_an_ideal_solar_cell_0.5_μm_thick_by_direct_absorption_percent": 0.0}, "ground_state": {"method": "r²SCAN", "program": "dft", "energy_above_hull_meV_per_atom": 51, "magnetic_order": "none"}, "notes_on_the_results": {"notes": ["Every transition is moved up by 0.66 eV, which makes the least direct gap 6.48 eV, as in HSE06. That is also its band gap, to within 0.02 eV.", "The transition across r²SCAN's least direct gap, at Γ, is allowed: its Kane energy 2|p|²/m is 4.70 eV, as a mean over polarisations (7.0 across c and 0.00 along c). That is summed over the 2 transitions within about 0.03 eV of the lowest. Another strong transition lies only 0.04 eV higher, and isn't counted.", "The polarisations' onsets lie close together: their spread, from where one reaches 1 per μm to where all do, is 0.04 eV.", "Up to 13 eV, the mean ε₂, smoothed by 0.1 eV, has peaks of 2.2 at 9.1 eV, 3.4 at 10.4 eV, 3.3 at 11.7 eV and 4.6 at 12.9 eV."]}, "run_times": {"this_property": ["HSE06 single point with band energies (8 atoms, 75 k-points, bands at 5 k-points): 14 s on 16 vCPUs (Intel Xeon).", "r²SCAN single point with independent-particle optics (8 atoms, 128 k-points, 64 bands, k·p interpolation between the k-points): 26 s on 4 vCPUs (Intel Xeon).", "r²SCAN single point with independent-particle optics (8 atoms, 128 k-points, 1 k-point for the optics, 20 empty bands): 8 s on 4 vCPUs (Intel Xeon).", "Together these used 6.0 vCPU-minutes."]}}